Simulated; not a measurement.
{"formula": "Rb2NaUCl6", "space_group": "P2_1/c", "property": "refractive index and optical absorption", "method": {"name": "r²SCAN+U by independent particles, moved to HSE06's gap, without excitons, local fields, phonons or spin–orbit coupling", "program": "dft", "known_error": "We have no test on magnets, and in our tests on 54 other crystals with direct gaps over 1.2 eV, it missed the refractive index measured below the gap by 3% on average."}, "notes": ["In a magnet one shift for all transitions is crude, and those within an ion's own shell, which colour many such crystals, are missing. With uranium, spin–orbit coupling could lower the edge by anything from almost nothing to about 1.2 eV, and no value from this spectrum is corrected for that. If p, d or f levels of uranium form a band edge, spin–orbit coupling mixes them, which can brighten a weak or forbidden transition, though not one that parity forbids. r²SCAN+U misplaces the f levels of uranium, so the transitions from or to them are unreliable.", "Spin–orbit coupling, which is left out, splits a partly filled f shell, and may change the gap and this spectrum markedly.", "The onsets share the error of HSE06's gap. We have no test on such magnets, and in our tests on four magnetic dioxides of actinides HSE06 missed the measured gap by 0.3 eV on average.", "Coordinates of k are in the reciprocal axes of the conventional cell.", "The remaining notes are on the crystal's structure and ground state.", "The ground state's moments on uranium are the spins alone, without the orbital moments that spin–orbit coupling brings. The real moments on uranium, and their order, may be quite different, or they may vanish.", "In our tests on UO₂, CeO₂ and CeF₃, the gap in r²SCAN+U was about 1 to 3 eV too narrow (against the measured gaps in Chen and Kaltsoyannis, J. Phys. Chem. C 126, 11426, 2022; Lukens et al., Chemical Science, 2023; and Itoh et al., Journal of Luminescence, 2009).", "With spin–orbit coupling a gap in r²SCAN+U is usually too narrow, so it needn't be nearer the real one than the gap without.", "r²SCAN+U can choose the wrong magnetic order, or give one to a crystal that really has none."], "caution": "The crystal's structure or ground state is in some doubt; see the notes after the results.", "structure": {"cell": {"a": 7.491, "b": 7.789, "c": 13.038, "beta": 124.5}, "sites": [["Rb", "4e", 0.2302, 0.0622, 0.7487], ["Na", "2a", 0, 0, 0], ["U", "2d", 0.5, 0, 0.5], ["Cl", "4e", 0.1585, 0.2005, 0.4567], ["Cl", "4e", 0.2582, 0.7062, 0.4564], ["Cl", "4e", 0.3348, 0.0209, 0.2499]], "relaxed_in": "r²SCAN+U (U = 1 eV on uranium)", "starting_structure": "a calculated one from the Alexandria database"}, "values": {"refractive_index_at_long_wavelengths": 1.67, "electronic_permittivity": 2.78, "refractive_index_at_589_nm": 1.71, "birefringence_at_long_wavelengths": 0.003, "birefringence_at_589_nm": 0.003, "abbe_number": 19, "onset_of_direct_absorption_at_1_per_μm_eV": 3.2, "onset_above_band_gap_eV": 0.04, "onset_of_direct_absorption_at_10_per_μm_eV": 3.35, "direct_absorption_at_589_nm_per_μm": 0, "efficiency_of_an_ideal_solar_cell_0.5_μm_thick_by_direct_absorption_percent": 2.2}, "ground_state": {"method": "r²SCAN+U", "program": "dft", "energy_above_hull_meV_per_atom": 20, "magnetic_order": "ferromagnetic", "kind_of_order_is_decided_in_this_method": false}, "notes_on_the_results": {"notes": ["Every transition is moved up by 0.52 eV, which makes the least direct gap 3.17 eV, as in HSE06. That is also its band gap, to within 0.02 eV.", "The transition across r²SCAN+U's least direct gap, at the zone-boundary point k = (0.5, 0, 0), is weak: its Kane energy 2|p|²/m is 0.10 eV, as a mean over polarisations. Several states lie at each end, and the Kane energy is summed over those at one end. No transition at that point up to 3.0 eV higher has a mean Kane energy of 1 eV.", "The polarisations' onsets lie close together: their spread, from where one reaches 1 per μm to where all do, is 0.01 eV.", "Up to 10 eV, the mean ε₂, smoothed by 0.1 eV, has peaks of 1.5 at 3.5 eV, 3.4 at 7.6 eV, 2.5 at 8.4 eV and 3.8 at 9.6 eV.", "Sunlight (AM1.5G) offers 1.2 mA/cm² above the band gap of 3.16 eV, of which a film 500 nm thick on a mirror, with no reflection at its front, absorbs 0.8. With only the radiative loss of a perfect absorber with that gap, a film's efficiency would be 2.2%.", "The remaining notes are on the crystal's structure and ground state.", "The magnetic order is undecided, since the lowest states are too close to rank with confidence. The spins lie 7.5 Å or more apart and hardly couple, so they would be paramagnetic at all but the lowest temperatures."]}, "run_times": {"this_property": ["HSE06 single point with band energies (20 atoms, 12 k-points, bands at 7 k-points, spin-polarised): 11 min on 16 vCPUs (Intel Xeon).", "HSE06 single point with band energies (20 atoms, 12 k-points, bands at 7 k-points, spin-polarised): 5.6 min on 32 vCPUs (Intel Xeon).", "PBEsol+U single point, 2 runs (20 atoms, 4 k-points, spin-polarised): 18 s to 3.1 min each on 4 vCPUs (Intel Xeon).", "PBEsol+U search for the lowest filling of the orbitals (20 atoms, 4 k-points, spin-polarised, light settings): 2.9 min on 4 vCPUs (Intel Xeon).", "r²SCAN+U single point with independent-particle optics, 2 runs (20 atoms, 72 k-points, spin-polarised): 1.9 min (1 k-point for the optics, 69 empty bands) and 22 min (133 empty bands, k·p interpolation between the k-points) on 16 vCPUs (Intel Xeon).", "Together these used 13 vCPU-hours."]}}